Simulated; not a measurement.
{"formula": "Ag2BeSnSe4", "space_group": "I-4", "property": "point defect", "of": {"defect": "Cr on Sn's site"}, "method": {"name": "HSE06 supercell at one k-point, with the atoms held where r²SCAN+rVV10 left them after a search in PBEsol, and corrected for its size", "program": "VASP 6.6.1, with our DFT code for the band gap and the permittivities, our DFT code for the step to the valence-band top, and pydefect 0.10.1 for the correction", "known_error": "Twelve levels of V to Ni in five semiconductors, none an oxide or halide, lay 0.2 eV too near the valence band on average and up to 0.75. Any check of this hybrid's levels against measurement, here or in the notes, used r²SCAN's step from the supercell's highest filled level to the valence-band top. None was repeated with the hybrid's own step, which is used here. That step is calculated in our DFT code, and is taken to be the same in VASP."}, "notes": ["Charges from +2 to −4 were calculated, in a supercell of 48 atoms whose images lie 10.9 Å apart. There, at one mean-value k-point, away from Γ, VASP relaxed 35 defect structures with PBEsol, and then, with r²SCAN+rVV10, the best at each charge that the defect held. A relaxation stops, often at its first step in the second functional, once it is predicted to gain under 4 meV more in the first or 8 meV in the second, and that gain is counted. One that runs out of steps may have up to 50 meV left. The size correction (after Kumagai and Oba) uses a static permittivity of 10.9 to 11.1 by axis.", "Where Cr has a partly filled d or f shell, its levels are less sure, since its structures and spins are r²SCAN's, and a hybrid too can misplace such a shell.", "Only the nearest neighbours are listed, so longer bonds may be left out.", "The remaining notes are on the crystal's structure and ground state.", "r²SCAN+rVV10 puts Cu's and Ag's filled d levels too high, so such a compound's gap is typically 0.6 to 1.1 eV too narrow, and can close."], "values": {"host_band_gap_eV": 1.43, "stable_charges": [0, -1], "transition_levels": [{"charges": "0/-1", "above_valence_band_eV": 0.69, "below_conduction_band_eV": 0.74}]}, "structure": {"cell": {"a": 5.965, "c": 10.844}, "sites": [["Ag", "2a", 0, 0, 0], ["Ag", "2c", 0, 0.5, 0.25], ["Be", "2b", 0, 0, 0.5], ["Sn", "2d", 0, 0.5, 0.75], ["Se", "8g", 0.2159, 0.227, 0.6127]], "relaxed_in": "r²SCAN+rVV10", "starting_structure": "a calculated one from the Alexandria database"}, "ground_state": {"method": "r²SCAN+rVV10", "program": "our DFT code", "energy_above_hull_meV_per_atom": 15, "magnetic_order": "none"}, "notes_on_the_results": {"notes": ["VASP then ran HSE06 on four of the defect's structures and on the perfect cell, with the atoms held. Those are the states that were stable in r²SCAN or might become so, and the hybrid hasn't tested any other charge. The valence-band top is the perfect cell's highest level, moved by HSE06's own step from its k-point to the true top, and the gap of 1.4 eV is HSE06's by our DFT code. These values leave out spin–orbit coupling, which narrows the ground state's gap by 0.04 eV. The step from the perfect cell's highest filled level to the valence-band top is 0.19 eV, by two HSE06 runs in our DFT code on r²SCAN+rVV10's structures: the perfect supercell at its one k-point, and the crystal's own cell on a k-mesh. Having only one k-point shifts that level, usually downwards through the exact exchange, and counting the step from it cancels that error.", "As the Fermi level rises through the gap, the defect's charge goes from 0 to −1. (0/−1) lies 0.69 eV above the valence-band top and 0.74 eV below the conduction-band bottom. No positive state was found to be stable in the gap (though the crossing (+1/0) lies only 0.10 eV inside the valence band).", "Counting from the valence-band top, the study from r²SCAN+rVV10's energies, in the same gap, has (0/−1) at 1.05 eV.", "At a charge of 0, with two unpaired electrons and 76% of the atoms' spin on one Cr, it has 4 Se at 2.37 Å, where Sn had 4 Se at 2.56 Å. At a charge of −1, with three unpaired electrons and 88% of the atoms' spin on one Cr, it has 4 Se at 2.43 Å, where Sn had 4 Se at 2.56 Å."]}, "run_times": {"this_property": ["Our DFT code, r²SCAN single point, 2 runs (8 atoms): 10 s (4×4×4 k-mesh) and 19 s (200 k-points) on 4 vCPUs (AMD EPYC).", "Our DFT code, r²SCAN single point with band energies, 3 runs (8 atoms): from 12 s (5×5×5 k-mesh, bands at 4 k-points) to 32 s (128 k-points, bands at 97 k-points) on 4 vCPUs (AMD EPYC), summing to 59 s.", "Our DFT code, HSE06 single point with band energies (8 atoms, 75 k-points, bands at 2 k-points): 68 s on 16 vCPUs (AMD EPYC).", "Our DFT code, r²SCAN DFPT Γ-point phonons, permittivity and Born charges with their ground state (8 atoms, 128 k-points, 9×9×9 k-mesh for the density and further k-points of its own for the field's response): 1.9 min on 16 vCPUs (AMD EPYC).", "pydefect, finite-size charge corrections, 39 runs: 2 to 3 s each on 4 vCPUs, summing to 81 s.", "Our DFT code, HSE06 single point of the perfect supercell for the step to the valence-band top (48 atoms, 1 k-point): 16 s on 16 vCPUs (Intel Xeon).", "Our DFT code, HSE06 single point with band edges for the step to the valence-band top (8 atoms, 125 k-points): 14 s on 16 vCPUs (Intel Xeon).", "Its runs, timed or not, include those on the perfect crystal, and the semilocal search for the defect's structures."]}}